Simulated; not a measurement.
{"formula": "K3DySi2O7", "space_group": "P6_3/mcm", "property": "relaxed structure and formation energy", "method": {"name": "r²SCAN", "program": "our DFT code", "known_error": "On compounds of trivalent lanthanides with 4f in the core in our tests, it missed measured volumes by 1.5% and five formation enthalpies by 0.1 eV per atom on average. Its competing phases and elements may have used any of our builds. Put on one zero, their energies agreed within 0.13 meV per atom in nine of ten, but about one magnetic run in fifty ended in another state."}, "notes": ["A learned potential took the relaxation's first steps, and DFT finished it. No distortion of lower symmetry was looked for, except any that an order of spins or orbitals brings, so the crystal may be unstable against one.", "The hull is built from a list of measured and predicted phases of these elements, in the same method. Most of those were relaxed by a learned potential and then loosely by DFT, which in a few left the potential's cell as it was.", "A label such as K1 counts that element's sites, in the structure's order.", "The formation energy is relative to bcc K, hcp Dy (taken without spin, though weak 5d moments would lower that metal by about 20 meV per atom in r²SCAN with 4f frozen), diamond Si and O₂ molecules.", "Dy is calculated as trivalent, with its 4f electrons held in the core, so their moment and levels are left out. Its PAW file is pslibrary's, regenerated with an added f projector that was set by agreement with VASP.", "Holding 4f in the core leaves false steps in formation energy from one lanthanide to the next. In our tests against measurement, and relative to La₂O₃, the sesquioxides in plain r²SCAN are bound too weakly by 0.4 eV for each Pr, 0.25 for Nd and 0.1 for Sm, and too strongly by up to 0.1 for Tb to Er and 0.2 for Tm. Gd's and Lu's, with 4f in the valence, are 0.15 and 0.2 too weak on that scale. The steps are smaller in alloys. The energy above the hull mostly cancels these steps. A frozen 4f shell overstates the lanthanides' contraction. In our r²SCAN tests against measured cells, insulators' volumes were typically 2% too large with Pr or Nd and 1 to 2% too small with Dy to Tm, against 0.5% too large with Y, La or Lu.", "The gap in r²SCAN is usually too narrow, but the 4f levels that are left out, above all Pr's and Tb's, can really lie inside a wide gap, and make the real one narrower still."], "caution": "Some of these results are doubtful; see the notes after them.", "structure": {"cell": {"a": 9.857, "c": 14.352}, "sites": [["K", "2b", 0, 0, 0], ["K", "4c", "1/3", "2/3", 0.25], ["K", "12k", 0.3319, 0, 0.0904], ["Dy", "2a", 0, 0, 0.25], ["Dy", "4d", "1/3", "2/3", 0], ["Si", "12k", 0.3416, 0, 0.6429], ["O", "6g", 0.5923, 0, 0.25], ["O", "12k", 0.1773, 0, 0.6476], ["O", "24l", 0.1554, 0.4773, 0.5918]], "relaxed_in": "r²SCAN", "before_relaxation": {"source": "a measured one from the Crystallography Open Database", "space_group": "P6_3/mcm", "cell": {"a": 9.867, "c": 14.357}, "sites": [["K", "2b", 0, 0, 0], ["K", "4c", "1/3", "2/3", 0.25], ["K", "12k", 0.3315, 0, 0.0916], ["Dy", "2a", 0, 0, 0.25], ["Dy", "4d", "1/3", "2/3", 0], ["Si", "12k", 0.342, 0, 0.6431], ["O", "6g", 0.5937, 0, 0.25], ["O", "12k", 0.1774, 0, 0.6469], ["O", "24l", 0.1547, 0.4766, 0.5923]]}}, "values": {"formation_energy_eV_per_atom": -2.952, "energy_above_hull_meV_per_atom": 0, "band_gap_eV": 4.28, "gap_is_direct": true, "least_direct_gap_eV": 4.28, "density_g_per_cm3": 3.7, "volume_Å3_per_atom": 15.48, "magnetic_order_without_4f_moments": "none", "dimensions_of_bonding": 3, "is_polar": false, "nearest_neighbours_Å": {"Si–O": 1.62, "Dy–O": 2.24, "K–O": 2.75}, "neighbours": {"K1": "6 O at 2.75 Å", "K2": "9 O (6 at 2.91 and 3 at 2.99 Å)", "K3": "9 O (8 at 2.75 to 3.01 and 1 at 3.44 Å) and 4 Si (1 at 3.30, 1 at 3.35 and 2 at 3.41 Å) [1 more O at 3.74 Å]", "Dy1": "6 O at 2.28 Å [DyO₆ trigonal prism]", "Dy2": "6 O at 2.24 Å [DyO₆ octahedron, angles 88 to 95°]", "Si": "4 O (3 at 1.62 and 1 at 1.67 Å) [SiO₄ tetrahedron]", "O1": "2 Si at 1.67 Å (134° apart) and 4 K (2 at 2.99 and 2 at 3.44 Å)", "O2": "1 Si at 1.62 Å, 1 Dy at 2.28 Å and 3 K (1 at 2.75 and 2 at 2.95 Å)", "O3": "1 Si at 1.62 Å, 1 Dy at 2.24 Å and 4 K at 2.75 to 3.01 Å"}, "shortest_distances_of_other_pairs_Å": {"Si–Si": 3.07, "K–K": 3.52, "K–Dy": 3.54, "Dy–Si": 3.7}, "lowest_mixture_of_other_formulas": [{"formula": "K2SiO3", "space_group": "Cmce", "share_of_atoms": 0.692, "formation_energy_eV_per_atom": -2.538, "structure_is_by_analogy": true}, {"formula": "Dy2SiO5", "space_group": "C2/c", "share_of_atoms": 0.308, "formation_energy_eV_per_atom": -3.683, "structure_is_from": "the Materials Project"}], "energy_above_that_mixture_meV_per_atom": -62}, "measured": ["Measured at an unlisted temperature: a = 9.867 Å and c = 14.357 Å (Vidican et al., Journal of Solid State Chemistry 170, 203, 2003; COD 1536012). The relaxed volume is 0.2% smaller. In the measured cell, the relaxed fractional coordinates put every atom within 0.02 Å of its measured place.", "Measured: volume 15.52 Å³/atom (diffraction)."], "notes_on_the_results": {"notes": ["Through its 6 O, each Dy shares corners with 6 Si. Through its 4 O, Si shares corners with 3 Dy and 1 Si (Si–O–Si 134°). That count leaves out K.", "The K₂SiO₃ in the mixture lies 5 meV per atom below a measured form, which is in space group P2_1/c (COD 1530995).", "Learned potentials relaxed some other structures of this formula and put them higher, and DFT didn't calculate them, so one may still be lower. The nearest is in space group P6_3/mmc, and is estimated to lie about 5 meV per atom higher.", "The relaxed crystal is itself among the listed phases, one from the Materials Project, and the Materials Project or the COD lists a sample in its space group.", "No moments survive from a start with parallel spins.", "The band gap is direct, at Γ."]}, "run_times": {"relaxation_and_ground_state": ["The learned potential PET-OMat, first guess at the structure, which DFT may not use (78 atoms): 15 s on 4 vCPUs (AMD EPYC).", "Our DFT code, r²SCAN single point, 2 runs (78 atoms): 19 s (48 k-points) and 24 s (18 k-points, spin-polarised) on 16 vCPUs.", "Our DFT code, r²SCAN relaxation (78 atoms, 18 k-points, 4 steps): 16 s on 16 vCPUs (AMD EPYC).", "Our DFT code, r²SCAN single point with band energies, 2 runs (78 atoms, 18 k-points): 15 s (bands at 3 k-points) and 46 s (bands at 34 k-points) on 16 vCPUs (AMD EPYC).", "Together these used 33 vCPU-minutes."]}}